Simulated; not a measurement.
{"formula": "C10H16O2", "space_group": "P2_1", "property": "effective masses", "method": {"name": "r²SCAN+rVV10 without spin–orbit coupling or phonons, as the bare bands' conductivity masses, averaged over each edge's carriers at 300 K", "program": "The DFT code and BoltzTraP2 26.3.1"}, "notes": ["A carrier's mass is the harmonic mean over directions.", "The distance to the next band is the least at one k-point, among the states within 0.1 eV of the edge.", "A density-of-states mass gives the effective density of states at 300 K, and can lie under the conductivity mass where a band isn't parabolic.", "Values are capped at 50 mₑ. A heavier mass is only rough, and the interpolation's noise can make it far too light.", "Coordinates of k are in the reciprocal axes of the conventional cell.", "The remaining notes are on the crystal's structure and ground state.", "In a crystal of molecules, the gap in r²SCAN+rVV10 was typically 35 to 45% narrower than by G₀W₀ in our tests."], "caution": "Some of these results are doubtful; see the notes after them.", "values": {"electron_mass_mₑ": 10, "electron_masses_by_direction_mₑ": {"along b": 8.5, "at 9° from a": 9.6, "at 9° from the normal to the ab plane": 14}, "electron_density_of_states_mass_mₑ": 6.5, "effective_density_of_conduction_states_at_300_K_per_cm3": 4.1e+20, "conduction_bottom_at": "zone-boundary point k = (0.5, 0, −0.5)", "distance_to_the_next_conduction_band_eV": 0.0, "hole_mass_mₑ": 15, "hole_masses_by_direction_mₑ": {"along b": 9.5, "at 4° from c": 12, "at 4° from the normal to the bc plane": "over 50"}, "hole_density_of_states_mass_mₑ": 21, "effective_density_of_valence_states_at_300_K_per_cm3": 2.4e+21, "valence_top_at": "zone-boundary point k = (0, 0, 0.5)", "distance_to_the_next_valence_band_eV": 0.0}, "structure": {"cell": {"a": 8.431, "b": 5.915, "c": 8.703, "beta": 98.35}, "sites": [["C", "2a", 0.038, 0, 0.188], ["C", "2a", 0.1629, 0.2809, 0.3899], ["C", "2a", 0.1831, 0.057, 0.307], ["C", "2a", 0.3041, 0.3575, 0.1796], ["C", "2a", 0.252, 0.0422, 0.8029], ["C", "2a", 0.331, 0.1103, 0.2271], ["C", "2a", 0.3724, 0.6666, 0.7401], ["C", "2a", 0.4528, 0.4925, 0.176], ["C", "2a", 0.3991, 0.9072, 0.7911], ["C", "2a", 0.4887, 0.0742, 0.3337], ["H", "2a", 0.0121, 0.134, 0.1014], ["H", "2a", 0.0405, 0.3105, 0.4129], ["H", "2a", 0.0598, 0.843, 0.1281], ["H", "2a", 0.0669, 0.4756, 0.754], ["H", "2a", 0.2117, 0.7391, 0.3686], ["H", "2a", 0.2445, 0.2833, 0.5002], ["H", "2a", 0.2291, 0.3682, 0.0655], ["H", "2a", 0.1779, 0.9607, 0.8805], ["H", "2a", 0.1775, 0.0517, 0.6893], ["H", "2a", 0.3305, 0.0075, 0.1223], ["H", "2a", 0.2807, 0.2129, 0.8453], ["H", "2a", 0.2611, 0.6565, 0.6587], ["H", "2a", 0.3545, 0.5647, 0.842], ["H", "2a", 0.4369, 0.6671, 0.1375], ["H", "2a", 0.4864, 0.159, 0.4451], ["H", "2a", 0.5046, 0.8942, 0.359], ["O", "2a", 0.2092, 0.8853, 0.4208], ["O", "2a", 0.2048, 0.4547, 0.2889]], "relaxed_in": "r²SCAN+rVV10", "starting_structure": "a measured one from the Crystallography Open Database"}, "ground_state": {"method": "r²SCAN+rVV10", "program": "dft", "energy_above_hull_meV_per_atom": 137, "magnetic_order": "none"}, "notes_on_the_results": {"notes": ["Holes, whose edge lies at the zone-boundary point k = (0, 0, 0.5): 9.49 mₑ along b, 11.9 at 4° from c and 150 at 4° from the normal to the bc plane, with a harmonic mean of 15.3. Their density-of-states mass, with all bands and valleys, is 20.7 mₑ. At the edge's own wavevector, the next band lies 0.14 eV lower. Among the states within 0.1 eV of the edge, that vertical distance falls to zero.", "HSE06 puts the valence top at zone-boundary point k = (0.5, 0, −0.5), so the holes' masses may differ from these.", "The remaining notes are on the crystal's structure and ground state.", "The crystal's relaxation moved far from the starting structure.", "Its volume ends 10% smaller and its cell's a ends 6% shorter than in the measured structure from which it began. The calculation leaves out thermal and zero-point expansion.", "Another structure of this formula, in space group C2/c, made of separate C₅H₈O molecules, lies 18 meV per atom below the crystal."], "on_the_method": {"known_error": "We have no test on crystals of molecules or on bands as narrow as its electrons' and holes', whose masses depend strongly on the functional, and whose real carriers often hop as small polarons."}}, "run_times": {"this_property": ["r²SCAN+rVV10 single point with band energies, 6 runs (56 atoms, 24 k-points): from 7 s (bands at 1 k-point) to 60 s (bands at 320 k-points) on 16 vCPUs (AMD EPYC), summing to 3.4 min.", "BoltzTraP2, band interpolation and Boltzmann transport (56 atoms, 8 bands, 312 irreducible k-points): 4 s on 4 vCPUs (AMD EPYC).", "Together these used 54 vCPU-minutes."]}}